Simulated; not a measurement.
{"formula": "Y3GaC3", "space_group": "Pmma", "property": "electric field gradients and quadrupole couplings", "method": {"name": "r²SCAN", "program": "dft", "known_error": "In our tests on 74 crystals, 83 quadrupole couplings of various elements lay typically 10% from the measured ones, and within 25% four times in five, though small ones can be far off."}, "notes": ["The gradients are for atoms at rest. Vzz is the tensor's principal value of largest size. A coupling is the size of eQVzz/h, for the isotope's tabulated quadrupole moment Q (Stone, IAEA, INDC(NDS)-0833, 2021). A site's number counts its element's sites in the structure's order."], "caution": "Some of these results are doubtful; see the notes after them.", "structure": {"cell": {"a": 7.071, "b": 3.579, "c": 9.822}, "sites": [["Y", "2e", 0.25, 0, 0.0435], ["Y", "4j", 0.0109, 0.5, 0.3058], ["Ga", "2e", 0.25, 0, 0.4995], ["C", "2e", 0.25, 0, 0.2924], ["C", "4j", 0.0085, 0.5, 0.9333]], "relaxed_in": "r²SCAN", "starting_structure": "a calculated one, made by putting other elements into a structure from the Materials Project or the Crystallography Open Database and relaxing it with the learned potential PET-OMat"}, "values": {"sites": {"Y1": {"Vzz_1e21_V_per_m2": -1.13, "asymmetry": 0.62}, "Y2": {"Vzz_1e21_V_per_m2": -6.51, "asymmetry": 0.55}, "Ga": {"Vzz_1e21_V_per_m2": -10.5, "asymmetry": 0.07, "Vzz_axis": "along c (towards a neighbouring C)", "isotope": "69Ga", "quadrupole_coupling_size_MHz": 43.6, "highest_NQR_line_MHz": 21.8}, "C1": {"Vzz_1e21_V_per_m2": 1.09, "asymmetry": 0.41}, "C2": {"Vzz_1e21_V_per_m2": -4.93, "asymmetry": 0.02}}}, "ground_state": {"method": "r²SCAN", "program": "dft", "energy_above_hull_meV_per_atom": 6, "magnetic_order": "none"}, "notes_on_the_results": {"notes": ["By Löwdin's projections, Ga's p orbital along the axis of Vzz holds 0.81 electrons, and the two across it 0.75 each on average. These counts move charge from anions to cations, so they compare only between sites with like neighbours, and to about 0.03 electron. In our tests an imbalance of under 0.2 electron followed the gradient poorly.", "At Y1, Y2, C1 and C2, a coarser mesh of k-points may change the gradient by up to a quarter, or by 0.04 × 10²¹ V/m² where it is small."]}, "run_times": {"this_property": ["r²SCAN single point with electric field gradients, 2 runs (14 atoms): 8 s (352 k-points) and 13 s (770 k-points) on 16 vCPUs (AMD EPYC).", "r²SCAN single point (14 atoms, 352 k-points): 11 s on 16 vCPUs (AMD EPYC).", "Together these used 8.5 vCPU-minutes."]}}